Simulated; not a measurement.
{"formula": "BaPtSn2Ge", "space_group": "I4mm", "property": "band gap", "method": {"name": "HSE06, without phonons or spin–orbit coupling", "program": "dft", "known_error": "In our tests HSE06 closed several narrow gaps, of up to 0.3 eV, and an optical one of 0.75 eV. A zero can also be false where the real crystal has a lower symmetry."}, "values": {"band_gap_eV": 0.0, "band_gap_with_spin_orbit_eV": null}, "structure": {"cell": {"a": 4.81, "c": 10.888}, "sites": [["Ba", "2a", 0, 0, 0], ["Pt", "2a", 0, 0, 0.3568], ["Sn", "4b", 0, 0.5, 0.2434], ["Ge", "2a", 0, 0, 0.5838]], "relaxed_in": "r²SCAN", "starting_structure": "a calculated one from the Open Quantum Materials Database"}, "ground_state": {"method": "r²SCAN", "program": "dft", "energy_above_hull_meV_per_atom": 1, "band_gap_eV": 0.0, "band_gap_with_spin_orbit_eV": 0.0, "magnetic_order": "none"}, "notes_on_the_results": {"notes": ["HSE06 with spin–orbit coupling wasn't run, since so plain a metal would have no gap with it either."]}, "run_times": {"this_property": ["HSE06 single point with band energies (5 atoms, 147 k-points, bands at 6 k-points): 90 s on 16 vCPUs (AMD EPYC)."]}}